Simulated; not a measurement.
{"formula": "Pt2S3", "space_group": "R-3m", "property": "lattice thermal conductivity", "of": {"temperature_K": 600}, "method": {"name": "the phonons' Boltzmann equation with three-phonon, four-phonon and isotope scattering but none by electrons, and wave-like tunnelling between branches, on forces from r²SCAN+rVV10", "program": "The DFT code, phono3py 4.13 and FourPhonon 1.3, with our own scripts for the force constants", "known_error": "In our test on six metals, against the lattice's part in published calculations that have the electrons' scattering, three came within 15% and three were about 2 to 4 times too high, and four carbides and nitrides that we checked for their high values were 4 to 9 times too high."}, "notes": ["The conductivity is a mean over directions, for the perfect lattice as it is at 0 K, whether or not that survives to this temperature.", "The force constants were fitted to the forces in 96 randomly displaced supercells, without the long-range forces of Born charges, which need a gap.", "The strongest bonds set the cubic forces' share, which says little of a loosely held atom.", "The carriers' medians are weighted by the heat that each mode carries, and that of the free path needn't be the product of the other two. These medians follow whichever modes still carry the heat, so more scattering can raise them.", "Branches are counted from the lowest at each wavevector.", "The phonons' mesh has 1,089 wavevectors, and a listed mode's share of the heat is that of all its equivalent wavevectors together. The modes nearest Γ also stand for the longer waves that the mesh misses, so their shares, and those of the lowest frequencies, depend on the mesh.", "Tunnelling between branches is in the conductivity, and is left out of the shares of the heat and of the medians.", "The grains' walls are taken to scatter every phonon.", "An element's sites are numbered in the order in which the structure lists them.", "The heat capacity and the diffusivity too are the vibrations' alone.", "The supercells' electrons are smeared by 0.2 eV, which weakens any anomaly that comes from the Fermi surface.", "Wavevectors q are in the reciprocal axes of the conventional cell.", "The values leave out spin–orbit coupling."], "caution": "Some of these results are doubtful; see the notes after them.", "values": {"conductivity_W_per_m_K": 21, "conductivity_by_axis_W_per_m_K": null, "isotopically_pure_conductivity_W_per_m_K": 21, "conductivity_in_100_nm_grains_W_per_m_K": 12, "frequency_below_which_heat_is_carried_in_100_nm_grains_cm-1": {"50%": 87, "90%": 139}, "percent_of_heat_by_the_lowest_three_branches_in_100_nm_grains": 25, "lattice_thermal_diffusivity_mm2_per_s": 9.3, "isochoric_heat_capacity_MJ_per_m3_K": 2.23, "heat_carriers": {"median_free_path_nm": 73, "median_speed_km_per_s": 2.6, "median_lifetime_ps": 21, "percent_of_heat_capacity_that_carries_half_the_heat": 4.4}, "frequency_below_which_heat_is_carried_cm-1": {"50%": 87, "90%": 130}, "percent_of_heat_by_frequency_cm-1": {"0 to 60": 24, "60 to 80": 13, "80 to 100": 33, "100 to 120": 12, "120 to 140": 11, "140 to 160": 3, "over 160": 4}, "percent_of_heat_by_branch": {"1": 6, "2": 6, "3": 12, "4": 11, "5": 5, "6": 14, "7 to 30": 46}, "modes_that_carry_the_most_heat": [{"branch": 9, "at": "q = (1/11, 1/11, 1/3)", "equivalent_wavevectors": 12, "frequency_cm-1": 87, "speed_km_per_s": 4.3, "lifetime_ps": 32, "percent_of_heat": 1.0}, {"branch": 9, "at": "q = (1/11, 1/11, 2/3)", "equivalent_wavevectors": 12, "frequency_cm-1": 87, "speed_km_per_s": 4.3, "lifetime_ps": 31, "percent_of_heat": 0.9}, {"branch": 9, "at": "q = (1/11, 1/11, 1)", "equivalent_wavevectors": 12, "frequency_cm-1": 87, "speed_km_per_s": 4.2, "lifetime_ps": 30, "percent_of_heat": 0.9}, {"branch": 9, "at": "q = (1/11, 1/11, 4/3)", "equivalent_wavevectors": 12, "frequency_cm-1": 87, "speed_km_per_s": 4.2, "lifetime_ps": 29, "percent_of_heat": 0.8}, {"branch": 8, "at": "q = (1/11, 0, 1)", "equivalent_wavevectors": 6, "frequency_cm-1": 55, "speed_km_per_s": 4.3, "lifetime_ps": 38, "percent_of_heat": 0.7}, {"branch": 8, "at": "q = (1/11, 1/11, 4/3)", "equivalent_wavevectors": 12, "frequency_cm-1": 85, "speed_km_per_s": 4.0, "lifetime_ps": 25, "percent_of_heat": 0.7}, {"branch": 8, "at": "q = (1/11, 1/11, 1)", "equivalent_wavevectors": 12, "frequency_cm-1": 86, "speed_km_per_s": 4.0, "lifetime_ps": 25, "percent_of_heat": 0.7}, {"branch": 8, "at": "q = (1/11, 1/11, 2/3)", "equivalent_wavevectors": 12, "frequency_cm-1": 86, "speed_km_per_s": 4.0, "lifetime_ps": 26, "percent_of_heat": 0.7}], "heat_capacity_weighted_anharmonic_linewidth_percent_of_frequency": 0.87, "cubic_forces_at_classical_thermal_displacements_percent_of_harmonic": 21, "four_phonon_percent_of_heat_carrying_phonons_scattering": 12, "tunnelling_percent_of_conductivity": 1}, "structure": {"cell": {"a": 3.574, "c": 48.754}, "sites": [["Pt", "6c", 0, 0, 0.0514], ["Pt", "6c", 0, 0, 0.149], ["S", "6c", 0, 0, 0.2569], ["S", "6c", 0, 0, 0.3599], ["S", "6c", 0, 0, 0.4611]], "relaxed_in": "r²SCAN+rVV10", "starting_structure": "a guess, made by putting other elements into another crystal's structure, and relaxing or resizing it with learned potentials"}, "ground_state": {"method": "r²SCAN+rVV10", "program": "dft", "energy_above_hull_meV_per_atom": 77, "magnetic_order": "none"}, "notes_on_the_results": {"notes": ["The values by direction aren't settled, since the mesh of phonons is too coarse for them.", "In r²SCAN+rVV10 the crystal has no gap, or one of under 0.1 eV. Heat that electrons carry, which is most of a good metal's, is left out, and so is their scattering of phonons. In our test, InAs, InSb and black phosphorus, whose calculated gaps are under 0.1 eV, came within 13% of their measured conductivities. Cu, TiC and θ-TaN came within 15% of the lattice's part in published calculations that have that scattering, but W was 4 times as high. Al was about 2 to 3.5 times as high as published even without it. TiN, HfN, TaC and NbC, which were checked for their high values, were 4 to 9 times as high as published lattice parts.", "The conductivity would be 22% higher without four-phonon scattering, and 20% lower in the relaxation-time approximation.", "By the fitted force constants, the lowest optical mode at Γ is 30 cm⁻¹, moving the atoms mostly perpendicular to c, with 82% of its kinetic energy on Pt (46% on Pt2 and 36% on Pt1) and 18% on S; and the lowest mode of the waves that double the cell, at q = (0, 0, 3/2), is 17 cm⁻¹, moving the atoms mostly perpendicular to c, with 84% of its kinetic energy on Pt (70% on Pt2 and 15% on Pt1) and 16% on S (11% on S3). Under 40 cm⁻¹ the fit can be off by tens of cm⁻¹, and can hide a weak instability.", "A separate calculation of its harmonic spectrum, by frozen waves, found no imaginary mode at its own wavevectors.", "The remaining notes are on the crystal's structure and ground state.", "The crystal's relaxation began in space group C2/m with 10 atoms in the primitive cell, and ended within 0.03 Å of the higher symmetry of space group R-3m."]}, "run_times": {"this_property": ["Drawing of randomly displaced supercells: 1 s on 4 vCPUs (AMD EPYC).", "r²SCAN+rVV10 single point, 100 runs: from 13 s (30 atoms, 32 k-points) to 57 s (50 atoms, 48 k-points) on 16 vCPUs (AMD EPYC), summing to 48 min.", "phono3py and FourPhonon, phonon Boltzmann transport with three-phonon scattering and randomly sampled four-phonon processes, after a fit of force constants to given forces (10 atoms, 1,089 three-phonon q-points): 4.8 min on 16 vCPUs (AMD EPYC).", "Together these used 14 vCPU-hours."]}}